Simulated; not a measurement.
{"formula": "Cs2ThCl6", "space_group": "P-3m1", "property": "lattice thermal conductivity", "of": {"temperature_K": 300}, "method": {"name": "the phonons' Boltzmann equation with three-phonon, four-phonon and isotope scattering, and wave-like tunnelling between branches, on forces from r²SCAN+rVV10", "program": "The DFT code, phono3py 4.13 and FourPhonon 1.3, with our own scripts for the force constants", "known_error": "In our tests near 300 K, some in PBEsol, crystals that were too anharmonic for this method or had imaginary modes came out at 0.3 to 4 times the measured value."}, "notes": ["Wavevectors q are in the reciprocal axes of the conventional cell.", "The vibrations are calculated without spin–orbit coupling, which can shift them with such heavy atoms.", "The remaining notes are on the crystal's structure and ground state.", "A real form can lie above another if it is made at high pressure or temperature. DFT can also misrank two forms, as r²SCAN puts rutile above anatase, and hcp Co above bcc.", "The gap of a halide in r²SCAN+rVV10 is typically 25 to 35% too narrow, by our tests."], "caution": "Some of these results are doubtful; see the notes after them.", "values": {"conductivity_W_per_m_K": null}, "structure": {"cell": {"a": 7.541, "c": 5.972}, "sites": [["Cs", "2d", "1/3", "2/3", 0.2624], ["Th", "1a", 0, 0, 0], ["Cl", "6i", 0.1718, 0.8282, 0.754]], "relaxed_in": "r²SCAN+rVV10", "starting_structure": "a measured one from the Crystallography Open Database"}, "ground_state": {"method": "r²SCAN+rVV10", "program": "dft", "energy_above_hull_meV_per_atom": 14, "magnetic_order": "none"}, "notes_on_the_results": {"notes": ["The conductivity isn't settled, since at 300 K the calculated widths of its phonons are on average 8.4% of their frequencies, and we trust this perturbation theory only up to 8%. Without four-phonon scattering, whose calculated rates are unsure once they are so high, the mean width would be 5.3%. The fitted force constants give no imaginary phonon.", "The solution itself came to 0.43 W/(m K), as a mean over directions. That and the figures below may be far off, and count as no values. In our tests, crystals that were too anharmonic mostly came out at 0.4 to 0.9 times their measured conductivities, but CuI at 4 times. The force constants were fitted to the forces in 100 randomly displaced supercells, with Born charges found by perturbation theory with r²SCAN.", "By direction, the solution came to 0.44 W/(m K) in the plane of a and b, and 0.41 along c.", "The heat capacity is 1.22 MJ/(m³ K). In displacements as large as classical thermal motion's, the cubic forces are 23% of the harmonic ones. The strongest bonds set that figure, which says little of a loosely held atom. Over all the modes, most of which carry little heat, the phonons' widths are on average 8.4% of their frequencies, and would be 5.3% without four-phonon scattering. Four-phonon collisions make 23% of the scattering of those that carry the heat.", "Half of the heat is carried by phonons below 28 cm⁻¹, and nine tenths below 248, in a spectrum that reaches 306 and whose widest gap runs from 131 to 242. Half is carried by free paths of over 4.8 nm, in modes that hold 1.6% of the heat capacity. Half is carried by phonons that are faster than 1.3 km/s, and half by those that live longer than 3.4 ps. These medians follow whichever modes still carry the heat, so more scattering can raise them.", "By frequency, in steps of 50 cm⁻¹ from zero, the shares of the heat are 72, 15, 3, 0, 1 and 10%. By branch, counted from the lowest at each wavevector, the first 6 carry 19, 23, 26, 1, 1 and 1%, and the other 21 together 28%.", "These are the 8 modes with the largest shares of the heat on this mesh of 1,053 wavevectors, each with its number of equivalent wavevectors, its frequency, speed and lifetime, and their joint share: branch 3 at q = (1/9, 0, 0), ×6, 16 cm⁻¹, 2.7 km/s, 14 ps, 5.5%; branch 3 at q = (0, 1/9, 1/13), ×6, 19 cm⁻¹, 2.6 km/s, 11 ps, 3.1%; branch 2 at q = (1/9, 0, 0), ×6, 9 cm⁻¹, 1.5 km/s, 25 ps, 2.9%; branch 3 at q = (1/9, 0, 1/13), ×6, 19 cm⁻¹, 2.6 km/s, 8.1 ps, 2.2%; branch 1 at q = (1/9, 0, 0), ×6, 8 cm⁻¹, 1.4 km/s, 19 ps, 2.0%; branch 3 at q = (1/9, 1/9, 1/13), ×12, 28 cm⁻¹, 2.4 km/s, 4.5 ps, 1.8%; branch 3 at q = (0, 0, 1/13), ×2, 11 cm⁻¹, 2.6 km/s, 18 ps, 1.6%; branch 1 at q = (1/9, 0, 1/13), ×6, 11 cm⁻¹, 1.5 km/s, 15 ps, 1.4%. The modes nearest Γ also stand for the longer waves that the mesh misses, so their shares, and those of the lowest frequencies, depend on the mesh. The four-phonon rates are sampled at random, so the lifetime and share of a mode that is scattered mostly that way can be far off.", "It would be 26% higher without four-phonon scattering, 1% higher with one isotope of each element, and the same by relaxation times, which treat every collision as resisting the flow. Tunnelling between modes gives 30% of it, or 0.13 W/(m K), which is left out of the shares of the heat above. Our own correction for the longest sound waves, which phono3py's mesh samples poorly, gives 7% of the conductivity. In grains of 100 nm, whose walls scatter every phonon, it is 0.40 W/(m K), or 93% as much. That includes 0.13 W/(m K) of tunnelling, which was calculated again with the walls' scattering added to the modes' widths. Of the heat in those grains, tunnelling aside, half is carried below 31 cm⁻¹ and nine tenths below 253, and the lowest three branches carry 65%. With tunnelling, the conductivity within such a grain is 0.41 W/(m K) along a, 0.41 along b and 0.38 along c. Tunnelling isn't calculated again for the mean values without four-phonon scattering and with one isotope of each element, but is held at 0.13 W/(m K).", "By the fitted force constants, the lowest optical mode at Γ is 30 cm⁻¹, moving the atoms mostly perpendicular to c, with 100% of its kinetic energy on Cl; and the lowest mode of the waves that double the cell, at M, is 28 cm⁻¹, moving the atoms mostly perpendicular to c, with 40% of its kinetic energy on Th, 33% on Cs and 27% on Cl. Under 40 cm⁻¹ the fit can be off by tens of cm⁻¹, and can hide a weak instability. A mode can be low because its atoms are heavy, so these shares needn't show which atom is held most loosely.", "At 300 K its phonons are strongly damped. Heat then also shifts their frequencies, which is left out, and can change the value by a third or more.", "A separate calculation of its harmonic spectrum, by frozen waves, found no imaginary mode at its own wavevectors.", "The remaining notes are on the crystal's structure and ground state.", "The crystal lies 14 meV per atom above another structure of this formula, one from our own calculations in space group C2/c."]}, "run_times": {"this_property": ["Drawing of randomly displaced supercells: 1 s on 4 vCPUs (AMD EPYC).", "r²SCAN+rVV10 single point, 68 runs: from 9 s (27 atoms, 2 k-points) to 24 s (36 atoms, 4 k-points) on 4 vCPUs (AMD EPYC), summing to 20 min.", "r²SCAN+rVV10 single point, 36 runs: from 8 s (45 atoms, 4 k-points) to 15 s (45 atoms, 2×2×2 k-mesh) on 16 vCPUs (AMD EPYC), summing to 6.0 min.", "r²SCAN DFPT permittivity and Born charges with their ground state (9 atoms, 36 k-points, further k-points of its own for the field's response): 19 s on 4 vCPUs (AMD EPYC).", "phono3py and FourPhonon, phonon Boltzmann transport with three-phonon scattering and randomly sampled four-phonon processes, after a fit of force constants to given forces (9 atoms, 1,053 three-phonon q-points): 5.2 min on 16 vCPUs (AMD EPYC).", "Together these used 4.3 vCPU-hours."]}}